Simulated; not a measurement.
{"formula": "VPt5P", "space_group": "P4/mmm", "property": "magnetic ground state among collinear orders", "method": {"name": "r²SCAN", "program": "dft", "known_error": "On metals of V to Ni other than oxides and halides in our tests, it told rightly whether a magnet has a net moment or is an antiferromagnet in 82 of 96, made strong magnets' net moments 14% too large on average, and gave moments to 13 of 22 that have no magnetic order. Its competing phases and elements may have used any of our builds. Put on one zero, their energies agreed within 0.13 meV per atom in nine of ten, but about one magnetic run in fifty ended in another state."}, "notes": ["The moments are spins alone, and a site's is that within a sphere whose radius is about 0.4 of its atom's shortest bond.", "The values with spin–orbit coupling rest on a further run, with no atom moved and the spins started along c. All the others leave it out.", "The polarisation is averaged over about 0.1 eV.", "Moments that are too large can reverse the polarisation's sign, as they do in iron.", "In our tests r²SCAN made most magnetic metals' net moments too large, a few by over half. A weak moment can be several times too large, and even a large one may not be real."], "caution": "Some of these results are doubtful; see the notes after them.", "structure": {"cell": {"a": 3.919, "c": 6.876}, "sites": [["V", "1a", 0, 0, 0], ["Pt", "1c", 0.5, 0.5, 0], ["Pt", "4i", 0, 0.5, 0.2886], ["P", "1d", 0.5, 0.5, 0.5]], "relaxed_in": "r²SCAN", "starting_structure": "a calculated one from the Alexandria database"}, "values": {"magnetic_order": "ferromagnetic", "kind_of_order_is_decided_in_this_method": true, "net_moment_μB_per_formula_unit": 2.08, "magnetisation_T": 0.23, "site_moments_μB": {"V": 1.9}, "spin_polarisation_at_fermi_level_percent": 73, "with_spin_orbit": {"sizes_of_spin_moments_μB": {"V": 1.87}, "net_spin_moment_μB_per_formula_unit": 2.0}, "without_it_on_the_same_k_points": {"sizes_of_spin_moments_μB": {"V": 1.9}, "net_spin_moment_μB_per_formula_unit": 2.07}, "list_of_orders": [{"order": "parallel spins", "energy_meV_per_magnetic_atom": 0}, {"order": "spins opposed in none of the V–V pairs at 3.92 Å and half at 6.88 Å", "energy_meV_per_magnetic_atom": 8.7}, {"order": "spins opposed in none of the V–V pairs at 3.92 Å and all at 6.88 Å", "energy_meV_per_magnetic_atom": 15.5}, {"order": "spins opposed in all of the V–V pairs at 3.92 Å and all at 6.88 Å", "energy_meV_per_magnetic_atom": 34}]}, "ground_state": {"method": "r²SCAN", "program": "dft", "energy_above_hull_meV_per_atom": 0}, "notes_on_the_results": {"notes": ["By their coarse meshes of k-points, the list's energies can be several meV off.", "This is the lowest state found from eight collinear starts. The list's distances and energies, per V, are from rougher runs with fewer k-points, on the structure relaxed from parallel spins. With the full k-points, and relaxed only where that promised a gain, the best other state of short period (spins opposed in none of the pairs at 3.92 Å and all at 6.88 Å) lies 16.0 meV per V higher. An order that turns over less often, as with two layers up and two down, or unevenly, as with one spin in four, lies closer to parallel spins, at +8.5 meV per V with the full k-points, but isn't counted as the best other state. The list leaves out further states, from +47 up."]}}